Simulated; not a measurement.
{"formula": "ZrMo3Fe8", "space_group": "P3m1", "property": "electric field gradients and quadrupole couplings", "method": {"name": "r²SCAN", "program": "dft", "known_error": "In our tests on 74 crystals, none a known magnet or with a U, 83 quadrupole couplings lay typically 10% from the measured ones, but small ones can be far off, and in four salts with nearly degenerate d orbitals Fe's Mössbauer splittings were mostly 1.6 to 3 times too large."}, "notes": ["The gradients are for atoms at rest. Vzz is the tensor's principal value of largest size. A coupling is the size of eQVzz/h, for the isotope's tabulated quadrupole moment Q (Stone, IAEA, INDC(NDS)-0833, 2021). A site's number counts its element's sites in the structure's order.", "The gradients are those of the magnetic state, whose order, uneven filling of the orbitals or slight distortion can give a site a gradient or an asymmetry that the structure's symmetry forbids. Where it makes a site's atoms differ, the largest is given. An NQR line leaves out the hyperfine field of that order, which would split it.", "The remaining notes are on the crystal's structure and ground state.", "r²SCAN puts the magnetic metals Cr, Fe and Co too low in energy beside many of their compounds, so one that has been made can seem unstable, most of all where that element is among its competing phases.", "r²SCAN can give a metal moments that are too large, or that the real one lacks, and can choose the wrong order."], "caution": "Some of these results are doubtful; see the notes after them.", "values": {"sites": {"Zr": {"Vzz_1e21_V_per_m2": 0.57, "asymmetry": 0.0, "isotope": "91Zr", "quadrupole_coupling_size_MHz": 2.43, "highest_NQR_line_MHz": 0.729}, "Mo1": {"Vzz_1e21_V_per_m2": 0.04}, "Mo2": {"Vzz_1e21_V_per_m2": -1.54, "asymmetry": 0.0, "Vzz_axis": "along c (towards a neighbouring Mo)", "isotope": "95Mo", "quadrupole_coupling_size_MHz": 0.817, "highest_NQR_line_MHz": 0.245}, "Mo3": {"Vzz_1e21_V_per_m2": -0.29, "asymmetry": 0.0, "Vzz_axis": "along c (towards a neighbouring Mo)", "isotope": "95Mo", "quadrupole_coupling_size_MHz": 0.152, "highest_NQR_line_MHz": 0.046}, "Fe1": {"Vzz_1e21_V_per_m2": -5.23, "asymmetry": 0.0}, "Fe2": {"Vzz_1e21_V_per_m2": -5.16, "asymmetry": 0.0}, "Fe3": {"Vzz_1e21_V_per_m2": -4.27, "asymmetry": 0.35}, "Fe4": {"Vzz_1e21_V_per_m2": -3.9, "asymmetry": 0.01}}}, "structure": {"cell": {"a": 4.863, "c": 7.936}, "sites": [["Zr", "1a", 0, 0, 0], ["Mo", "1a", 0, 0, 0.3901], ["Mo", "1b", "1/3", "2/3", 0.4982], ["Mo", "1b", "1/3", "2/3", 0.8667], ["Fe", "1c", "2/3", "1/3", 0.4378], ["Fe", "1c", "2/3", "1/3", 0.9363], ["Fe", "3d", 0.4976, 0.5024, 0.1924], ["Fe", "3d", 0.8351, 0.1649, 0.6848]], "relaxed_in": "r²SCAN", "starting_structure": "a calculated one from the Alexandria database"}, "ground_state": {"method": "r²SCAN", "program": "dft", "energy_above_hull_meV_per_atom": 136, "magnetic_order": "ferromagnetic"}, "notes_on_the_results": {"notes": ["At Mo1, a coarser mesh of k-points changes the gradient by 32%.", "By Löwdin's projections, Mo1's d orbitals hold 5.41 electrons, and dxy + dx²−y² − (dxz + dyz)/2 − dz² is −0.05, with z along the axis of Vzz; Mo2's d orbitals hold 5.40 electrons, and dxy + dx²−y² − (dxz + dyz)/2 − dz² is −0.05, with z along the axis of Vzz; Mo3's d orbitals hold 5.47 electrons, and dxy + dx²−y² − (dxz + dyz)/2 − dz² is +0.07, with z along the axis of Vzz. These counts move charge from anions to cations, so they compare only between sites with like neighbours, and to about 0.03 electron. A positive imbalance makes Vzz more positive, but uneven p orbitals, which aren't counted, often outweigh it.", "At Zr, Fe1, Fe2, Fe3 and Fe4, a coarser mesh of k-points may change the gradient by up to a quarter, or by 0.04 × 10²¹ V/m² where it is small.", "At Mo1 the asymmetry comes out as 0.00, with Vzz along c, and 95Mo's coupling and highest NQR line as 0.02 and 0.006 MHz. Only Vzz is given as a value, and it shows only that the gradient is near zero, since in a metal so small a one may be mostly the k-mesh's noise."]}, "run_times": {"this_property": ["r²SCAN single point with electric field gradients, 2 runs (12 atoms, spin-polarised): 49 s (700 k-points) and 86 s (1,352 k-points) on 16 vCPUs (AMD EPYC).", "r²SCAN single point (12 atoms, 800 k-points, spin-polarised): 44 s on 16 vCPUs (AMD EPYC).", "Together these used 48 vCPU-minutes."]}}